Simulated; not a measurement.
{"formula": "ZrTi5N4", "space_group": "C2/m", "property": "Bader charges", "method": {"name": "r²SCAN, with Bader's analysis of the density", "program": "our DFT code", "known_error": "In our tests on over 100 crystals, our DFT code's and VASP's mean charges of an element differed by 0.01 e in the median, and by about 0.3 e at most, in perchlorates, where our DFT code's match a calculation with all the electrons."}, "notes": ["Sites are numbered by element in the order of the structure's list, and are given only where an element's atoms differ by 0.05 e or more.", "A Bader charge is not an oxidation state: in a salt it's usually smaller, and in an alloy it also counts how the atoms share the space.", "Our own script averages the atoms' charges, and gives any maximum of the density on a bond between two like atoms of a non-metal or metalloid to those atoms.", "Electrons between the atoms, as in an electride, count as an atom's unless the density has a maximum there."], "values": {"mean_charges_e": {"Zr": 1.94, "Ti": 1.17, "N": -1.95}, "charges_of_unlike_sites_e": {"Ti1": 1.35, "Ti2": 0.99, "Ti3": 1.25}, "mean_basin_volumes_Å3": {"Zr": 10.7, "Ti": 12.2, "N": 11.8}}, "structure": {"cell": {"a": 13.036, "b": 3.062, "c": 6.178, "beta": 105.13}, "sites": [["Zr", "2a", 0, 0, 0], ["Ti", "2c", 0, 0, 0.5], ["Ti", "4i", 0.3259, 0, 0.6781], ["Ti", "4i", 0.3348, 0, 0.1492], ["N", "4i", 0.1738, 0, 0.0906], ["N", "4i", 0.4936, 0, 0.73]], "relaxed_in": "r²SCAN", "starting_structure": "a calculated one from the Alexandria database"}, "ground_state": {"method": "r²SCAN", "program": "our DFT code", "energy_above_hull_meV_per_atom": 85, "magnetic_order": "none"}, "run_times": {"this_property": ["Our DFT code, r²SCAN single point with Bader charges (10 atoms, 768 k-points): 14 s on 16 vCPUs (AMD EPYC)."]}}